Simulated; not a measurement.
{"formula": "YFe4Sb2", "space_group": "P4_2/mnm", "property": "Bader charges", "method": {"name": "r²SCAN, with Bader's analysis of the density", "program": "our DFT code", "known_error": "In our tests on over 100 crystals, our DFT code's and VASP's mean charges of an element differed by 0.01 e in the median, and by about 0.3 e at most, in perchlorates, where our DFT code's match a calculation with all the electrons."}, "notes": ["A Bader charge is not an oxidation state: in a salt it's usually smaller, and in an alloy it also counts how the atoms share the space.", "Our own script averages the atoms' charges, and gives any maximum of the density on a bond between two like atoms of a non-metal or metalloid to those atoms.", "Electrons between the atoms, as in an electride, count as an atom's unless the density has a maximum there.", "The values leave out spin–orbit coupling.", "The remaining notes are on the crystal's structure and ground state.", "r²SCAN puts the magnetic metals Cr, Fe and Co too low in energy beside many of their compounds, so one that has been made can seem unstable, most of all where that element is among its competing phases.", "r²SCAN can give a metal moments that are too large, or that the real one lacks, and can choose the wrong order."], "structure": {"cell": {"a": 7.803, "c": 4.071}, "sites": [["Y", "2a", 0, 0, 0], ["Fe", "8i", 0.126, 0.588, 0], ["Sb", "4f", 0.2862, 0.2862, 0]], "relaxed_in": "r²SCAN", "starting_structure": "a guess, made by putting other elements into a structure that a learned potential had relaxed, and scaling its cell"}, "values": {"mean_charges_e": {"Y": 1.63, "Fe": 0.12, "Sb": -1.06}, "mean_basin_volumes_Å3": {"Y": 16.3, "Fe": 13.5, "Sb": 26.9}}, "ground_state": {"method": "r²SCAN", "program": "our DFT code", "energy_above_hull_meV_per_atom": 214, "magnetic_order": "ferromagnetic"}, "run_times": {"this_property": ["Our DFT code, r²SCAN single point with Bader charges (14 atoms, 384 k-points, spin-polarised): 1.9 min on 16 vCPUs (Intel Xeon)."]}}